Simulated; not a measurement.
{"material": "amorphous Al₇₈Ge₁₇Si₅ oxide", "family": "silicate glasses and oxynitrides", "design": {"base": "Al", "second": "Si", "second_percent": 5, "third": "Ge", "third_percent": 17, "fourth": null, "fourth_percent": 0, "nitrogen": 0}, "nominal_atomic_percent": {"Al": 29.89, "Ge": 6.51, "O": 61.69, "Si": 1.92}, "method": "One cell of this glass, which learned potentials quenched from the melt and DFT then relaxed. One cell's values scatter about the glass's. Springs kept the hot anions from pairing. So fast a quench leaves more disorder than a real glass has, and the composition may really crystallise or unmix. VASP then calculated the cells in r²SCAN+rVV10 at one k-point, without spin. A cell counts as relaxed if no force is over 0.15 eV/Å. A learned potential proposes how the ions follow a strain or a field, and directions in which it slides are pinned. That can leave one cell's modulus a fifth too high. The moduli are Voigt's averages, an upper bound. Neighbours are counted within 1.32 times the cation's usual distance to its three nearest anions, and their means are over the cations. The mean bond length averages each kind of bond's median. The formation energy is from the elements' crystals and molecules, whose runs had their own cutoff and k-meshes, with no correction. The electrons' responses are plain r²SCAN's. The spectrum is of independent electrons on a finer mesh, with the empty bands raised by HSE06's shift. Tauc's line is fitted where α is 30,000 to 200,000 per cm, and no gap is given where it ends well below the cells' lowest transitions. The index is at 633 nm, from ε∞ in a finite field, with that spectrum's dispersion.", "check_against_measurements": {"summary": "Against measurements on dense films and bulk glasses of oxides and oxynitrides, this method's mean error, and its root-mean-square error in a change, were: density 1% low and 5% (45 cases); Young's modulus 18% low and 21% (29 cases); index 1% high and 3% (34 cases); dielectric constant κ 3% low and 37% (76 cases); Tauc gap 13% low and 23% (31 cases, and 1 with no value). Over amorphous materials of all sorts, they were 1% high and 2% for 50 bond lengths, and 1% high and 13% for 53 coordination numbers. No formation energy or thermal conductivity was compared.", "properties": {"density": {"bar": "met", "least_change_taken_as_resolved": "12%"}, "Young's modulus": {"bar": "missed, with an error in a change of 21% (23% among films), against a bar of 11% and 64% for predicting no change", "least_change_taken_as_resolved": "26%"}, "refractive index": {"bar": "missed, with an error in a change of 4.1% among films, against a bar of 3.5% and 19% for predicting no change", "least_change_taken_as_resolved": "7%"}, "dielectric constant κ": {"bar": "missed, with an error in a change of 37% (45% among films), against a bar of 15% and 90% for predicting no change", "least_change_taken_as_resolved": "57%"}, "Tauc gap": {"bar": "missed, with an error in a change of 23%, against a bar of 9% and 39% for predicting no change", "least_change_taken_as_resolved": "26%"}, "mean bond length": {"bar": "missed, with an error in a change of 2.7% among films, against a bar of 2% and 22% for predicting no change", "least_change_taken_as_resolved": "4%"}, "mean coordination number": {"bar": "missed, with an error in a change of 13% (15% among films), against a bar of 10% and 69% for predicting no change", "least_change_taken_as_resolved": "17%"}}}, "atoms_in_the_cell": {"Al": 30, "Ge": 6, "O": 61, "Si": 2}, "density_g_per_cm3": 3.587, "youngs_modulus_gpa": 159.39, "mean_coordination": 4.711, "mean_bond_length_angstrom": 1.819, "formation_energy_ev_per_atom": -2.928, "static_dielectric_constant": 8.72, "refractive_index": 1.716, "tauc_gap_ev": 4.609, "bulk_modulus_gpa": 126.353, "shear_modulus_gpa": 61.791, "electronic_dielectric_constant": 2.897, "hse06_gap_between_levels_at_gamma_ev": 5.062, "failures": [], "structure_from_the_learned_potential": {"cubic_cell_side_angstrom": 10.186, "positions_angstrom": {"Al": [[7.483, 1.757, 8.118], [1.245, 5.049, 6.322], [5.819, 4.454, 7.397], [7.458, 10.085, 2.964], [7.102, 9.189, 0.009], [4.535, 7.809, 0.037], [7.624, 4.452, 2.45], [4.325, 1.232, 2.92], [2.272, 3.159, 1.656], [6.82, 1.954, 1.018], [4.004, 3.498, 4.549], [0.652, 5.414, 3.039], [4.061, 1.168, 7.81], [9.319, 0.738, 5.219], [5.067, 3.319, 10.088], [4.721, 8.388, 3.746], [0.273, 2.083, 9.188], [1.912, 8.218, 2.531], [7.137, 6.96, 7.923], [6.423, 5.701, 0.161], [9.352, 2.515, 3.125], [5.79, 5.538, 4.979], [0.085, 9.297, 0.306], [1.55, 0.756, 2.446], [8.792, 7.371, 1.972], [2.449, 9.766, 5.282], [7.465, 8.06, 4.873], [3.798, 5.743, 2.348], [9.011, 4.493, 8.49], [3.844, 0.127, 0.517]], "Ge": [[1.73, 2.15, 6.147], [5.544, 0.443, 5.447], [2.566, 3.838, 9.098], [0.221, 7.008, 8.493], [0.201, 7.502, 5.265], [8.38, 9.389, 7.321]], "O": [[5.932, 7.242, 4.373], [0.365, 7.012, 2.308], [0.776, 9.487, 1.894], [8.89, 2.803, 8.925], [7.65, 10.116, 8.776], [2.648, 1.261, 1.163], [6.317, 4.074, 1.076], [0.089, 0.48, 9.554], [9.033, 0.714, 3.476], [5.046, 1.703, 1.285], [1.387, 8.498, 4.391], [6.398, 5.947, 6.662], [3.234, 0.052, 8.921], [9.509, 9.154, 5.884], [5.419, 9.836, 2.935], [0.944, 0.908, 5.229], [0.06, 5.511, 9.272], [7.327, 4.567, 4.507], [2.84, 0.133, 3.516], [7.084, 10.014, 4.827], [0.843, 6.81, 6.86], [7.646, 5.458, 8.86], [4.854, 6.385, 1.052], [8.789, 6.877, 4.995], [7.472, 0.319, 1.235], [9.44, 4.377, 2.852], [4.697, 4.934, 3.644], [1.257, 3.208, 10.147], [2.147, 3.666, 5.406], [8.546, 0.96, 6.832], [7.964, 8.409, 3.121], [1.164, 8.294, 9.276], [7.041, 8.38, 6.701], [2.125, 9.086, 6.903], [3.394, 7.334, 3.164], [5.69, 0.953, 7.138], [3.878, 2.652, 8.672], [2.159, 4.929, 2.306], [3.324, 2.728, 3.106], [8.866, 7.772, 8.132], [5.138, 1.854, 4.456], [2.26, 4.926, 7.817], [5.296, 4.759, 9.015], [6.41, 7.461, 9.521], [7.764, 2.65, 2.354], [1.164, 2.451, 7.721], [5.325, 9.433, 0.123], [7.24, 3.33, 6.919], [6.413, 2.218, 9.457], [3.127, 8.687, 1.037], [3.212, 1.215, 6.26], [4.335, 9.296, 5.298], [8.783, 8.375, 0.508], [9.103, 2.673, 4.961], [3.492, 3.999, 0.488], [0.789, 2.316, 2.493], [3.651, 7.64, 8.699], [4.81, 4.208, 5.972], [9.487, 4.563, 6.67], [7.692, 6.037, 1.614], [0.992, 5.853, 4.725]], "Si": [[8.272, 3.861, 5.702], [2.602, 8.781, 8.374]]}}, "structure_relaxed_by_dft": {"cubic_cell_side_angstrom": 10.178, "positions_angstrom": {"Al": [[7.476, 1.75, 8.11], [1.253, 5.054, 6.31], [5.806, 4.448, 7.389], [7.46, 10.087, 2.963], [7.095, 9.187, 0.011], [4.536, 7.8, 0.036], [7.609, 4.449, 2.449], [4.318, 1.238, 2.92], [2.272, 3.155, 1.656], [6.81, 1.96, 1.02], [4.0, 3.5, 4.543], [0.644, 5.408, 3.03], [4.069, 1.166, 7.808], [9.316, 0.738, 5.215], [5.061, 3.312, 10.077], [4.711, 8.378, 3.747], [0.272, 2.08, 9.187], [1.91, 8.199, 2.519], [7.126, 6.959, 7.912], [6.423, 5.693, 0.156], [9.344, 2.517, 3.123], [5.785, 5.536, 4.972], [0.088, 9.287, 0.304], [1.546, 0.755, 2.462], [8.777, 7.367, 1.968], [2.449, 9.762, 5.282], [7.463, 8.056, 4.867], [3.793, 5.735, 2.339], [8.998, 4.484, 8.481], [3.838, 0.125, 0.52]], "Ge": [[1.728, 2.152, 6.147], [5.542, 0.439, 5.44], [2.566, 3.843, 9.092], [0.216, 6.992, 8.49], [0.204, 7.504, 5.256], [8.378, 9.383, 7.315]], "O": [[5.925, 7.239, 4.374], [0.355, 7.006, 2.301], [0.784, 9.48, 1.889], [8.879, 2.797, 8.924], [7.639, 10.11, 8.77], [2.646, 1.254, 1.176], [6.322, 4.06, 1.067], [0.103, 0.469, 9.527], [9.037, 0.715, 3.47], [5.037, 1.701, 1.279], [1.402, 8.493, 4.378], [6.406, 5.936, 6.653], [3.236, 0.052, 8.915], [9.501, 9.141, 5.865], [5.412, 9.834, 2.951], [0.945, 0.903, 5.232], [0.061, 5.49, 9.273], [7.317, 4.562, 4.5], [2.843, 0.152, 3.531], [7.091, 10.012, 4.823], [0.845, 6.804, 6.855], [7.641, 5.456, 8.856], [4.854, 6.376, 1.049], [8.781, 6.866, 4.982], [7.462, 0.322, 1.236], [9.425, 4.374, 2.841], [4.698, 4.932, 3.635], [1.259, 3.198, 10.148], [2.154, 3.67, 5.402], [8.544, 0.964, 6.825], [7.951, 8.406, 3.112], [1.166, 8.28, 9.276], [7.029, 8.377, 6.692], [2.107, 9.085, 6.9], [3.392, 7.323, 3.16], [5.696, 0.956, 7.135], [3.874, 2.649, 8.666], [2.153, 4.93, 2.3], [3.324, 2.737, 3.101], [8.854, 7.758, 8.119], [5.135, 1.862, 4.457], [2.263, 4.934, 7.807], [5.288, 4.759, 9.008], [6.403, 7.458, 9.512], [7.747, 2.64, 2.367], [1.16, 2.464, 7.722], [5.321, 9.424, 0.131], [7.232, 3.328, 6.916], [6.405, 2.21, 9.447], [3.12, 8.67, 1.035], [3.212, 1.212, 6.262], [4.328, 9.279, 5.304], [8.775, 8.373, 0.506], [9.102, 2.675, 4.958], [3.494, 3.996, 0.496], [0.79, 2.319, 2.496], [3.652, 7.634, 8.688], [4.803, 4.21, 5.964], [9.48, 4.561, 6.67], [7.676, 6.035, 1.61], [0.989, 5.845, 4.712]], "Si": [[8.267, 3.865, 5.697], [2.595, 8.774, 8.368]]}}, "run_times": ["melt and quench on the learned potential PET-MAD-S 1.6 (with VASP's single points, to correct its pressure), 6 runs (99 to 102 atoms): 3,436 to 5,809 s each on 4 vCPUs (AMD EPYC, Intel Xeon).", "r²SCAN+rVV10 relaxation in VASP, 6 runs (99 to 102 atoms): 284 to 745 s each on 16 vCPUs (AMD EPYC, Intel Xeon).", "r²SCAN response to a field in VASP, 4 runs (99 to 102 atoms): 1,011 to 1,279 s each on 16 vCPUs (AMD EPYC).", "r²SCAN+rVV10 force constants in VASP, 4 runs (99 to 102 atoms): 869 to 1,189 s each on 16 vCPUs (AMD EPYC).", "r²SCAN+rVV10 elastic constants in VASP, 6 runs (99 to 102 atoms): 962 to 1,633 s each on 16 vCPUs (AMD EPYC, Intel Xeon).", "HSE06 levels in VASP, 4 runs (99 to 102 atoms): 82 to 211 s each on 16 vCPUs (AMD EPYC, Intel Xeon).", "r²SCAN optical spectrum in VASP, 4 runs (99 to 102 atoms): 275 to 552 s each on 16 vCPUs (AMD EPYC, Intel Xeon)."]}